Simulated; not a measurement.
{"material": "amorphous SiO₂/largely crystalline HfO₂ with an oxide layer of 50% Ga and 50% Tc", "family": "dipole layers between amorphous silica and largely crystalline hafnia", "design": {"dopant": "Ga", "codopant": "Tc", "share": 50}, "added_cations_1e14_per_cm2": {"Ga": 3.63, "Tc": 3.63}, "method": "Learned potentials made this structure. NEP89 quenched the two films, and PET-MAD relaxed them, and then, with every mass set to 25 u, melted the middle of the stack at 5000 K, held it at 3200 K for 4.5 ps, cooled it to 1400 K in 9 ps and then to 100 K, and relaxed it. r²SCAN at 500 eV (PAW, Γ point, dipole correction) then relaxed it for up to 12 steps, towards 0.12 eV/Å. Atoms tagged 0 stayed where the potentials put them, and those tagged 2 moved as one body. The undoped stacks' and crystalline oxides' values were calculated beforehand in the DFT code, with the same PAW files. A threshold shift is the vacuum step of a blank, which is the same stack with a layer of HfO₂, less this stack's. In trials with Tc alone, no chain of bonds joined the silica to the hafnia in 8 of 11 cells. The shift of such a cell is that of two separate faces with the oxide between them, and not of a bonded gate stack.", "check_against_measurements": "This method missed its check: for six elements, differences between mean shifts were 0.32 V off, where 0.25 was allowed and predicting no change gives 0.44. That supports a large change's direction, and not its size. The other quantities are unchecked. No measured shift was compared for Ga. No measured shift was compared for Tc.", "limits": "There is no silicon channel, gate metal or fixed charge, and the layer was put at the interface by hand. The potentials have no explicit long-range electrostatics. PET-MAD's energies favour large dipoles more than r²SCAN's do, so it probably exaggerates differences between layers. The slab's free faces can set its gap. The melt's height is fixed by an assumed volume for each oxide, which the added thickness mostly repeats.", "note": "This is one small glass. Its step scatters from glass to glass by 0.6 to 1.2 V, depending on the layer, so only the mean of many is a prediction. A state's shares are as the DFT code divides it among the atoms, and another division would give other shares.", "zero_of_the_shifts": "The blank only adds HfO₂ to HfO₂, which should shift nothing, yet its vacuum step lies 0.26 ± 0.05 V from that of the stack with no layer, for an unknown cause. So the zero of these shifts is unsure by about that much, and those from the blank were mostly more negative than the measured ones. This layer's mean shift is negative from the blank and positive from the stack with no layer, so the calculation doesn't show which way it moves a threshold.", "threshold_shift_of_all_cells_V": {"mean": -0.066, "standard_error": 0.079, "cells": 108, "mean_from_the_stack_with_no_layer": 0.228}, "r2SCAN": {"vacuum_step_hafnia_less_silica_eV": -1.317, "slab_gap_eV": 1.249, "highest_filled_state_shares": {"O": 0.95, "Si": 0.0, "Hf": 0.04, "Ga": 0.0, "Tc": 0.0}, "lowest_empty_state_shares": {"O": 0.45, "Si": 0.0, "Hf": 0.03, "Ga": 0.01, "Tc": 0.51}, "threshold_shift_V": -0.302, "largest_force_left_eV_per_angstrom": 0.293, "dopants": {"Ga": {"effective_coordination_number": 3.75, "oxygen_bond_angstrom": 1.842, "share_of_its_oxygens_on_Si": 0.47, "share_of_its_oxygens_on_Hf": 0.47}, "Tc": {"effective_coordination_number": 4.24, "oxygen_bond_angstrom": 1.753, "share_of_its_oxygens_on_Si": 0.22, "share_of_its_oxygens_on_Hf": 0.39}}, "Si_O_Si_bridges": 42, "oxygens_on_one_Si": 12, "O_O_bonds": 0}, "structure_from_the_learned_potentials": {"cell_angstrom": [10.5, 10.5, 31.0], "elements": "O O O O O O Si Si O Si Si O Si Si O O O Si O O O O O Si O Si O O O O O O Si O O Si Si Si O Si O O O O Si O O O Si O O Si Si Si O Si O O O Si O Si O O O Si O O O Si O O O Hf O Hf O O Hf O O O O O Hf Hf O O O O O O Hf O Hf O O O O Hf O O O O O O Hf Hf Hf Hf O O Hf O O O Hf Hf O O O Hf O O O Hf Hf Hf O Hf O O O Hf Hf O O Hf O O O O O Hf O Ga O O O O Tc O Ga O O O O O Ga O O O Tc Tc O Tc O O O O Ga O", "tags": "0100101101011100000011111000011001011101100101010000111000100011111111112112211222121222121121121111222111121211222221222121222221211211121121111111111111111111111111111111", "positions_angstrom": [[6.141, 8.973, 7.722], [0.364, 2.299, 15.649], [9.391, 1.949, 9.481], [10.166, 5.298, 6.675], [0.893, 7.829, 10.371], [6.963, 2.756, 8.834], [8.258, 3.278, 9.622], [2.573, 8.35, 15.794], [1.742, 6.793, 5.903], [3.897, 10.489, 10.69], [8.683, 5.002, 7.282], [8.856, 0.164, 11.57], [0.603, 1.822, 14.109], [3.064, 10.451, 13.534], [5.403, 3.307, 6.876], [3.148, 7.397, 8.08], [1.824, 9.548, 8.405], [3.17, 6.574, 6.676], [3.683, 3.306, 8.854], [4.172, 9.455, 9.471], [4.388, 0.87, 13.743], [8.91, 9.573, 14.239], [5.278, 0.633, 11.305], [2.934, 2.697, 10.158], [7.312, 4.127, 10.706], [0.199, 6.823, 6.426], [8.494, 9.266, 6.998], [4.538, 7.1, 5.947], [6.724, 8.22, 5.426], [2.941, 1.099, 9.991], [3.558, 2.906, 11.63], [7.877, 6.436, 7.06], [0.592, 8.653, 8.992], [3.825, 4.599, 13.689], [10.077, 9.801, 9.475], [9.031, 0.382, 9.969], [10.125, 6.885, 10.765], [5.646, 1.274, 12.771], [7.638, 0.006, 9.236], [7.872, 7.417, 11.403], [9.399, 10.218, 19.963], [3.407, 5.007, 6.927], [8.854, 4.558, 8.855], [10.165, 6.147, 17.016], [5.357, 8.448, 6.365], [9.238, 6.768, 12.159], [4.016, 9.436, 6.707], [1.618, 0.541, 13.957], [8.147, 7.855, 6.216], [7.968, 3.675, 6.596], [6.979, 1.038, 6.888], [7.304, 10.127, 7.709], [4.536, 3.894, 12.457], [6.105, 5.215, 10.274], [7.018, 0.652, 13.377], [4.506, 4.257, 7.843], [0.11, 7.644, 7.828], [5.345, 5.358, 8.756], [6.65, 6.659, 10.687], [3.329, 9.028, 8.155], [9.567, 7.525, 5.448], [6.842, 2.643, 7.224], [9.507, 3.802, 12.128], [8.416, 8.104, 16.334], [3.1, 9.886, 12.014], [8.597, 0.304, 13.168], [1.422, 3.263, 10.401], [3.173, 9.208, 17.123], [4.93, 4.971, 11.336], [9.654, 2.636, 16.699], [1.194, 5.444, 12.761], [3.438, 9.332, 14.708], [10.386, 3.504, 25.572], [5.117, 0.736, 21.38], [1.02, 8.481, 15.461], [10.384, 10.195, 24.046], [5.134, 9.076, 23.759], [4.491, 10.448, 19.676], [5.214, 6.403, 21.357], [5.134, 6.354, 23.56], [5.135, 3.825, 23.75], [6.882, 3.505, 25.569], [3.288, 5.187, 21.939], [8.634, 9.08, 23.754], [3.202, 3.846, 20.393], [6.884, 4.943, 24.04], [10.387, 6.311, 25.512], [10.382, 1.061, 25.523], [3.673, 2.212, 21.362], [1.633, 9.075, 23.755], [10.421, 5.195, 21.862], [3.01, 2.005, 15.883], [1.633, 7.602, 25.143], [6.594, 2.13, 21.155], [7.156, 8.03, 14.541], [8.635, 3.83, 23.758], [1.63, 5.195, 19.868], [5.338, 1.234, 16.681], [6.941, 5.125, 21.951], [3.429, 8.883, 19.276], [5.142, 1.104, 23.562], [8.634, 6.357, 23.557], [3.381, 8.751, 25.574], [8.527, 6.308, 14.671], [3.366, 10.258, 22.016], [1.306, 7.856, 19.1], [10.378, 3.974, 19.928], [1.634, 2.356, 25.148], [1.777, 0.907, 21.401], [5.134, 7.604, 25.146], [1.342, 2.718, 20.582], [6.908, 10.267, 21.936], [10.386, 4.941, 24.04], [3.385, 6.308, 25.516], [1.639, 6.352, 23.558], [10.382, 8.752, 25.57], [3.384, 10.189, 24.045], [8.6, 6.544, 21.387], [6.883, 6.311, 25.515], [6.884, 8.753, 25.572], [8.635, 1.109, 23.562], [1.536, 6.574, 21.342], [1.636, 3.822, 23.754], [6.86, 7.448, 20.937], [3.385, 3.502, 25.571], [3.385, 4.941, 24.041], [8.633, 7.607, 25.142], [5.136, 2.357, 25.145], [3.387, 1.06, 25.515], [6.918, 8.416, 17.977], [1.63, 1.102, 23.565], [10.32, 7.721, 21.17], [3.123, 6.867, 15.719], [6.884, 10.195, 24.047], [8.519, 0.939, 21.456], [8.945, 7.939, 18.911], [8.799, 3.988, 16.094], [8.635, 2.357, 25.149], [3.561, 2.995, 18.528], [6.92, 2.943, 18.453], [6.889, 1.062, 25.523], [7.224, 8.355, 12.543], [5.13, 7.945, 18.682], [7.05, 3.785, 20.158], [1.223, 2.914, 13.112], [9.877, 9.114, 15.81], [10.427, 9.69, 17.579], [7.356, 6.059, 17.362], [0.176, 5.411, 10.413], [2.082, 4.361, 16.695], [8.695, 5.763, 16.319], [9.606, 1.468, 13.623], [6.946, 1.355, 17.565], [7.119, 10.234, 18.46], [8.601, 1.435, 16.701], [5.127, 4.792, 20.113], [5.771, 2.883, 12.843], [6.069, 8.973, 16.082], [4.353, 5.777, 14.948], [8.643, 5.194, 19.876], [3.431, 7.522, 20.872], [10.236, 3.202, 18.093], [3.409, 3.356, 16.809], [10.377, 8.958, 19.189], [5.838, 6.667, 14.528], [0.608, 4.191, 11.82], [8.826, 7.637, 10.048], [4.738, 4.359, 16.229], [8.976, 2.729, 20.697], [1.59, 10.097, 19.891], [4.656, 10.154, 16.255], [10.408, 0.337, 22.027]]}, "structure_after_r2SCAN": {"cell_angstrom": [10.5, 10.5, 31.0], "elements": "O O O O O O Si Si O Si Si O Si Si O O O Si O O O O O Si O Si O O O O O O Si O O Si Si Si O Si O O O O Si O O O Si O O Si Si Si O Si O O O Si O Si O O O Si O O O Si O O O Hf O Hf O O Hf O O O O O Hf Hf O O O O O O Hf O Hf O O O O Hf O O O O O O Hf Hf Hf Hf O O Hf O O O Hf Hf O O O Hf O O O Hf Hf Hf O Hf O O O Hf Hf O O Hf O O O O O Hf O Ga O O O O Tc O Ga O O O O O Ga O O O Tc Tc O Tc O O O O Ga O", "tags": "0100101101011100000011111000011001011101100101010000111000100011111111112112211222121222121121121111222111121211222221222121222221211211121121111111111111111111111111111111", "positions_angstrom": [[6.141, 8.973, 7.722], [0.531, 2.228, 15.496], [9.391, 1.949, 9.481], [10.166, 5.298, 6.675], [0.88, 7.827, 10.374], [6.963, 2.756, 8.834], [8.255, 3.282, 9.636], [2.655, 8.233, 15.623], [1.742, 6.793, 5.903], [3.931, 10.496, 10.662], [8.683, 5.002, 7.282], [8.868, 0.118, 11.541], [0.684, 1.688, 13.979], [3.157, 10.364, 13.463], [5.403, 3.307, 6.876], [3.148, 7.397, 8.08], [1.824, 9.548, 8.405], [3.17, 6.574, 6.676], [3.683, 3.306, 8.854], [4.172, 9.455, 9.471], [4.445, 0.811, 13.655], [8.937, 9.446, 14.178], [5.328, 0.631, 11.242], [2.93, 2.673, 10.124], [7.293, 4.15, 10.69], [0.199, 6.823, 6.426], [8.494, 9.266, 6.998], [4.538, 7.1, 5.947], [6.724, 8.22, 5.426], [2.941, 1.078, 9.968], [3.561, 2.864, 11.586], [7.877, 6.436, 7.06], [0.592, 8.653, 8.992], [3.791, 4.475, 13.651], [10.077, 9.801, 9.475], [9.034, 0.384, 9.954], [10.109, 6.878, 10.74], [5.703, 1.239, 12.722], [7.638, 0.006, 9.236], [7.85, 7.434, 11.343], [9.546, 10.079, 19.653], [3.407, 5.007, 6.927], [8.854, 4.558, 8.855], [10.275, 5.882, 16.86], [5.357, 8.448, 6.365], [9.205, 6.768, 12.118], [4.016, 9.436, 6.707], [1.707, 0.427, 13.885], [8.147, 7.855, 6.216], [7.968, 3.675, 6.596], [6.979, 1.038, 6.888], [7.304, 10.127, 7.709], [4.548, 3.832, 12.41], [6.085, 5.224, 10.27], [7.067, 0.627, 13.345], [4.506, 4.257, 7.843], [0.11, 7.644, 7.828], [5.345, 5.358, 8.756], [6.614, 6.679, 10.664], [3.329, 9.028, 8.155], [9.567, 7.525, 5.448], [6.842, 2.643, 7.224], [9.444, 3.604, 11.912], [8.564, 7.854, 16.258], [3.16, 9.822, 11.943], [8.617, 0.201, 13.135], [1.42, 3.257, 10.322], [3.254, 9.04, 16.977], [4.912, 4.959, 11.331], [9.779, 2.437, 16.519], [0.928, 5.282, 12.88], [3.558, 9.214, 14.58], [10.59, 3.418, 25.199], [5.318, 0.647, 21.018], [1.117, 8.354, 15.226], [10.588, 10.108, 23.674], [5.338, 8.99, 23.386], [4.664, 10.35, 19.312], [5.411, 6.302, 20.901], [5.338, 6.268, 23.187], [5.339, 3.738, 23.377], [7.086, 3.419, 25.197], [3.542, 5.09, 21.565], [8.838, 8.993, 23.381], [3.401, 3.73, 20.073], [7.088, 4.857, 23.667], [10.591, 6.224, 25.139], [10.586, 0.975, 25.151], [3.869, 2.104, 21.046], [1.837, 8.988, 23.382], [10.594, 5.12, 21.482], [3.239, 2.055, 15.566], [1.837, 7.516, 24.771], [6.787, 2.055, 20.874], [7.255, 7.843, 14.456], [8.839, 3.743, 23.385], [1.852, 5.06, 19.544], [5.574, 0.912, 16.412], [7.141, 5.139, 21.557], [3.57, 8.758, 19.094], [5.346, 1.017, 23.19], [8.838, 6.27, 23.184], [3.585, 8.664, 25.201], [8.578, 6.096, 14.558], [3.565, 10.146, 21.631], [1.567, 7.636, 18.989], [10.591, 3.867, 19.65], [1.838, 2.269, 24.776], [1.973, 0.831, 21.096], [5.338, 7.517, 24.774], [1.554, 2.605, 20.271], [7.095, 10.154, 21.559], [10.59, 4.855, 23.668], [3.589, 6.221, 25.143], [1.843, 6.265, 23.185], [10.586, 8.665, 25.198], [3.588, 10.102, 23.673], [8.846, 6.439, 20.98], [7.087, 6.225, 25.142], [7.088, 8.666, 25.2], [8.839, 1.023, 23.19], [1.76, 6.5, 20.983], [1.84, 3.736, 23.381], [7.113, 7.313, 20.226], [3.589, 3.416, 25.198], [3.589, 4.854, 23.668], [8.837, 7.52, 24.769], [5.34, 2.271, 24.772], [3.591, 0.974, 25.142], [7.087, 8.044, 18.085], [1.834, 1.016, 23.193], [10.544, 7.684, 20.98], [3.23, 6.768, 15.547], [7.088, 10.108, 23.675], [8.705, 0.846, 21.114], [9.255, 7.679, 18.808], [8.863, 3.76, 15.936], [8.839, 2.27, 24.776], [3.701, 2.854, 18.216], [7.136, 2.66, 18.181], [7.093, 0.976, 25.15], [7.243, 8.396, 12.482], [5.181, 7.672, 18.572], [7.261, 3.652, 19.8], [1.217, 2.759, 12.909], [9.964, 8.896, 15.667], [10.651, 9.427, 17.391], [7.451, 5.848, 17.251], [0.197, 5.406, 10.424], [2.16, 4.347, 16.475], [8.785, 5.537, 16.189], [9.666, 1.33, 13.592], [7.139, 1.031, 17.341], [7.3, 9.924, 18.29], [8.827, 1.153, 16.525], [5.335, 4.658, 19.733], [5.803, 2.85, 12.784], [6.154, 8.576, 16.022], [4.463, 5.729, 14.76], [8.855, 5.053, 19.506], [3.625, 7.462, 20.721], [10.387, 3.011, 17.881], [3.514, 3.378, 16.548], [10.614, 8.815, 19.028], [5.953, 6.489, 14.18], [0.547, 4.1, 11.757], [8.816, 7.606, 9.99], [4.884, 4.395, 16.107], [9.165, 2.652, 20.429], [1.693, 9.954, 19.625], [4.843, 9.838, 16.159], [10.603, 0.26, 21.665]]}, "run_times": ["melt and quench of 2 cells with the learned potential PET-MAD, 64 runs (172 atoms): 3,094 to 6,171 s each on 4 vCPUs (AMD EPYC, Intel Xeon).", "r²SCAN relaxation, 128 runs (172 atoms): 133 to 1,219 s each on 16 vCPUs (AMD EPYC, Intel Xeon).", "HSE06 single point, 4 runs (172 atoms): 680 to 1,584 s each on 16 vCPUs (AMD EPYC, Intel Xeon)."]}